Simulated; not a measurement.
{"formula": "PbCr5Se8", "space_group": "C2/m", "property": "electric field gradients and quadrupole couplings", "method": {"name": "r²SCAN", "program": "dft", "known_error": "In our tests on 74 crystals, none a known magnet or with a U, 83 quadrupole couplings lay typically 10% from the measured ones, but small ones can be far off, and in four salts with nearly degenerate d orbitals Fe's Mössbauer splittings were mostly 1.6 to 3 times too large."}, "notes": ["The gradients are for atoms at rest. Vzz is the tensor's principal value of largest size. A coupling is the size of eQVzz/h, for the isotope's tabulated quadrupole moment Q (Stone, IAEA, INDC(NDS)-0833, 2021). A site's number counts its element's sites in the structure's order.", "Spin–orbit coupling is left out, which can move the gradients at and beside Pb. In our tests it moved some heavy elements' by next to nothing, and Bi's in Bi₂Se₃ by over half.", "We haven't compared a gradient at Pb with measurement, so the known error doesn't cover it.", "The gradients are those of the magnetic state, whose order, uneven filling of the orbitals or slight distortion can give a site a gradient or an asymmetry that the structure's symmetry forbids. Where it makes a site's atoms differ, the largest is given. An NQR line leaves out the hyperfine field of that order, which would split it.", "The remaining notes are on the crystal's structure and ground state.", "Without a U, r²SCAN can turn an insulating sulfide or selenide with moments into a metal, as r²SCAN did GaV₄S₈ in our tests, though most such metals had no gap in HSE06 either.", "r²SCAN can give a metal moments that are too large, or that the real one lacks, and can choose the wrong order.", "r²SCAN's large moments on Cr made several metals' volumes over 5% too large in our tests."], "caution": "Some of these results are doubtful; see the notes after them.", "values": {"sites": {"Pb": {"Vzz_1e21_V_per_m2": -63.9, "asymmetry": 0.37}, "Cr1": {"Vzz_1e21_V_per_m2": -1.28, "asymmetry": 0.73, "Vzz_axis": "towards a neighbouring Se", "isotope": "53Cr", "quadrupole_coupling_size_MHz": 4.64, "highest_NQR_line_MHz": 2.52}, "Cr2": {"Vzz_1e21_V_per_m2": -0.98, "asymmetry": 0.49, "Vzz_axis": "at 71° to its shortest bond (to Se)", "isotope": "53Cr", "quadrupole_coupling_size_MHz": 3.54, "highest_NQR_line_MHz": 1.84}, "Cr3": {"Vzz_1e21_V_per_m2": -0.8, "asymmetry": 0.31, "Vzz_axis": "at 75° to its shortest bond (to Se)", "isotope": "53Cr", "quadrupole_coupling_size_MHz": 2.89, "highest_NQR_line_MHz": 1.47}, "Se1": {"Vzz_1e21_V_per_m2": -5.04, "asymmetry": 0.33}, "Se2": {"Vzz_1e21_V_per_m2": -2.05, "asymmetry": 0.29}, "Se3": {"Vzz_1e21_V_per_m2": -5.18, "asymmetry": 0.16}, "Se4": {"Vzz_1e21_V_per_m2": 5.47, "asymmetry": 0.39}}}, "structure": {"cell": {"a": 18.849, "b": 3.647, "c": 9.217, "beta": 104.8}, "sites": [["Pb", "2a", 0, 0, 0], ["Cr", "2c", 0, 0, 0.5], ["Cr", "4i", 0.2956, 0, 0.167], ["Cr", "4i", 0.3411, 0, 0.5205], ["Se", "4i", 0.086, 0, 0.3303], ["Se", "4i", 0.1696, 0, 0.9874], ["Se", "4i", 0.2387, 0, 0.6569], ["Se", "4i", 0.4244, 0, 0.3461]], "relaxed_in": "r²SCAN", "starting_structure": "a calculated one from the Alexandria database"}, "ground_state": {"method": "r²SCAN", "program": "dft", "energy_above_hull_meV_per_atom": 9, "magnetic_order": "ferromagnetic"}, "notes_on_the_results": {"notes": ["At Cr1, a coarser mesh of k-points changes the gradient by 7%.", "By Löwdin's projections, Cr1's d orbitals hold 4.76 electrons, and dxy + dx²−y² − (dxz + dyz)/2 − dz² is −0.03, with z along the axis of Vzz; Cr2's d orbitals hold 4.74 electrons, and dxy + dx²−y² − (dxz + dyz)/2 − dz² is −0.04, with z along the axis of Vzz; Cr3's d orbitals hold 4.75 electrons, and dxy + dx²−y² − (dxz + dyz)/2 − dz² is −0.02, with z along the axis of Vzz. These counts move charge from anions to cations, so they compare only between sites with like neighbours, and to about 0.03 electron. A positive imbalance makes Vzz more positive, but uneven p orbitals, which aren't counted, often outweigh it.", "At Pb, Se1, Se2, Se3 and Se4, a coarser mesh of k-points may change the gradient by up to a quarter, or by 0.04 × 10²¹ V/m² where it is small.", "The remaining notes are on the crystal's structure and ground state.", "The crystal's relaxation moved far from the starting structure.", "The crystal's relaxation began in space group Cm with 14 atoms in the primitive cell, and ended within 0.03 Å of the higher symmetry of space group C2/m."]}, "run_times": {"this_property": ["r²SCAN single point with electric field gradients, 2 runs (14 atoms, spin-polarised): 3.4 min (360 k-points) and 8.2 min (648 k-points) on 16 vCPUs (Intel Xeon).", "r²SCAN single point (14 atoms, 432 k-points, spin-polarised): 6.1 min on 16 vCPUs (Intel Xeon).", "Together these used 4.7 vCPU-hours."]}}